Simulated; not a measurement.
{"formula": "Ca2PdAu", "space_group": "P2_1/m", "property": "plasma frequency and Fermi velocity", "method": {"name": "r²SCAN", "program": "The DFT code and BoltzTraP2 26.3.1", "known_error": "In our tests on 28 metals, its plasma frequencies missed the measured ones by 13% in the median and were mostly too high, most of all in the magnets Fe and FeSn, at 1.7 and 2.6 times the measured."}, "notes": ["BoltzTraP2 interpolated the bands from 784 irreducible k-points. The sums over the Fermi surface are at 300 K, without spin–orbit coupling. The plasma frequency is Drude's, unscreened. All electrons are taken to have one mean free path λ, which isn't calculated. Correlations that make electrons heavier are left out."], "caution": "The crystal's structure or ground state is in some doubt; see the notes after the results.", "values": {"plasma_frequency_eV": 4.18, "rms_fermi_velocity_1e5_m_per_s": 6.75, "resistivity_times_mean_free_path_1e-16_ohm_m2": 20.5, "lowest_plasma_frequency_eV": 3.38, "highest_plasma_frequency_eV": 4.88, "resistivity_times_mean_free_path_along_best_axis_1e-16_ohm_m2": 15.7, "resistivity_times_mean_free_path_along_worst_axis_1e-16_ohm_m2": 30.5}, "structure": {"cell": {"a": 5.81, "b": 4.469, "c": 7.952, "beta": 110.15}, "sites": [["Ca", "2e", 0.2162, 0.25, 0.4313], ["Ca", "2e", 0.2228, 0.25, 0.9281], ["Pd", "2e", 0.6531, 0.25, 0.2892], ["Au", "2e", 0.6581, 0.25, 0.7887]], "relaxed_in": "r²SCAN", "starting_structure": "a calculated one from the Alexandria database"}, "ground_state": {"method": "r²SCAN", "program": "dft", "energy_above_hull_meV_per_atom": 0, "magnetic_order": "none"}, "notes_on_the_results": {"notes": ["The plasma frequency is 4.88 eV along b, 4.13 at 11° from c and 3.38 at 11° from the normal to the bc plane, with a root mean square of 4.18. On their own k-mesh, these sums have 0.35 states per eV and atom at the Fermi level.", "The resistivity times λ is 15.7 × 10⁻¹⁶ Ω m² along b, 20.1 at 11° from c and 30.5 at 11° from the normal to the bc plane, with a harmonic mean of 20.5.", "The remaining notes are on the crystal's structure and ground state.", "Learned potentials relaxed some other structures of this formula and put them higher, and DFT didn't calculate them, so one may still be lower."]}, "run_times": {"this_property": ["r²SCAN single point with band energies, 5 runs (8 atoms, 240 k-points): from 12 s (bands at 117 k-points) to 23 s (bands at 320 k-points) on 16 vCPUs (AMD EPYC), summing to 97 s.", "BoltzTraP2, band interpolation and Boltzmann transport, 3 runs (8 atoms, 4 bands): from 7 s (117 irreducible k-points) to 9 s (784 irreducible k-points) on 4 vCPUs (AMD EPYC), summing to 23 s.", "Together these used 27 vCPU-minutes."]}}